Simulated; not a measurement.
{"formula": "WOF3", "space_group": "P2_12_12_1", "property": "surface energy and band edges", "of": {"face": "(1 0 1)", "termination": "half a plane of F, with F at 0.09 Å beneath it as cut"}, "method": {"name": "r²SCAN+U (U = 3 eV on W) on a slab", "program": "dft"}, "notes": ["Those differ slightly, which adds to the error of any difference between the runs, and can by itself fail a check.", "The cut leaves half of one plane on each side, and a face that ends in a whole plane can have very different values.", "The cut breaks 3.4 W–F (2.05 Å) bonds per nm², for the two new faces together.", "In the slab, the orbitals that have a U started from the crystal's own filling. The free atoms were slightly shaken. The outer ions' other fillings weren't searched, and one may lie lower.", "The slab is bare and stoichiometric. A learned potential (PET-OMat) chose its cut and starting positions, from which r²SCAN+U relaxed it.", "The values leave out spin–orbit coupling.", "The remaining notes are on the crystal's structure and ground state.", "The gap in r²SCAN+U may be too narrow, but a U on Mo or W can also open a gap in a crystal that is really a metal.", "The magnetic orders were compared without spin–orbit coupling, which is strong on W, and can change which is lowest.", "r²SCAN+U can choose the wrong magnetic order, or give one to a crystal that really has none.", "A U can give moments to a compound with one d electron that really has none, as it does the metal SrVO₃, and VO₂, whose ions really pair."], "caution": "Some of these results are doubtful; see the notes after them.", "values": {"surface_energy_J_per_m2": null, "ionisation_energy_eV": null, "electron_affinity_eV": null}, "structure": {"cell": {"a": 5.103, "b": 5.555, "c": 9.226}, "sites": [["W", "4a", 0.1521, 0.1272, 0.1424], ["O", "4a", 0.0152, 0.3785, 0.2418], ["F", "4a", 0.0286, 0.8982, 0.7407], ["F", "4a", 0.1712, 0.6448, 0.4978], ["F", "4a", 0.2394, 0.1052, 0.5097]], "relaxed_in": "r²SCAN+U (U = 3 eV on W)", "starting_structure": "a calculated one from the Materials Project", "slab": {"atoms": 60, "thickness_A": 13.4, "surface_cell": {"a": 5.56, "b": 10.54, "gamma": 90.0}}}, "ground_state": {"method": "r²SCAN+U", "program": "dft", "energy_above_hull_meV_per_atom": 0, "magnetic_order": "antiferromagnetic"}, "notes_on_the_results": {"notes": ["The slab, or the cell that it's set against, may not have kept the crystal's state of spins and orbitals, since the slab has under a quarter of that cell's gap. So its figures are unreliable, and none is given as a value."], "on_the_method": {"known_error": "None applies, since it gives no value."}}, "run_times": {"this_property": ["The learned potential PET-OMat, first guess at the structure, which DFT may not use (20 atoms): 8 s on 4 vCPUs (AMD EPYC).", "The learned potential PET-OMat, screening and relaxations of candidate slabs, 4 runs: from 1.9 min (at most 96 atoms, 1 face) to 9.3 min (at most 96 atoms, 11 faces) on 16 vCPUs, summing to 22 min.", "r²SCAN+U relaxation in a fixed cell, 15 runs (spin-polarised): from 18 s (20 atoms, 48 k-points, 7 steps) to 11 min (100 atoms, 12 k-points, cell with vacuum, 10 steps) on 16 vCPUs, summing to 41 min.", "r²SCAN+U single point, 2 runs (20 atoms, 48 k-points, spin-polarised): 73 to 76 s each on 4 vCPUs (Intel Xeon).", "r²SCAN+U single point, 17 runs (spin-polarised): from 14 s (20 atoms, 60 k-points) to 2.9 min (100 atoms, 18 k-points, cell with vacuum) on 16 vCPUs (AMD EPYC), summing to 15 min.", "r²SCAN+U single point with band energies, 4 runs (spin-polarised, cell with vacuum): from 94 s (60 atoms, 16 k-points, bands at 38 k-points) to 5.0 min (100 atoms, 18 k-points, bands at 22 k-points) on 16 vCPUs (AMD EPYC), summing to 13 min.", "r²SCAN+U single point with band energies (20 atoms, 32 k-points, bands at 1 k-point, spin-polarised): 53 s on 4 vCPUs (Intel Xeon).", "HSE06 single point (20 atoms, 32 k-points, spin-polarised): 66 s on 16 vCPUs (AMD EPYC).", "PBEsol+U single point, 2 runs (20 atoms, 12 k-points, spin-polarised): 13 s each on 4 vCPUs (AMD EPYC).", "PBEsol+U search for the lowest filling of the orbitals (20 atoms, 12 k-points, spin-polarised, light settings): 71 s on 4 vCPUs (AMD EPYC).", "HSE06 single point, 4 runs (spin-polarised): from 2.5 min (20 atoms, 32 k-points) to 31 min (40 atoms, 6 k-points, cell with vacuum) on 16 vCPUs (AMD EPYC), summing to 83 min.", "HSE06 single point, unfinished (60 atoms, 6 k-points, spin-polarised, cell with vacuum): 5.0 h on 16 vCPUs (AMD EPYC).", "Together these used 127 vCPU-hours.", "These runs were for 5 cuts of its faces together."]}}